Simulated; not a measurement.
{"formula": "LaS2", "space_group": "Pnma", "property": "point defect", "of": {"defect": "N on S's site", "site": ["S", "4c", 0.0995, 0.25, 0.6591]}, "method": {"name": "HSE06 supercell at one k-point, with the atoms held where r²SCAN left them after a search in PBEsol, and corrected for its size", "program": "VASP 6.6.1, with our DFT code for the band gap and the permittivities, and pydefect 0.10.1 for the correction"}, "notes": ["Only the nearest neighbours are listed, so longer bonds may be left out."], "caution": "Some of these results are doubtful; see the notes after them.", "structure": {"cell": {"a": 8.185, "b": 16.42, "c": 4.165}, "sites": [["La", "8d", 0.1301, 0.1116, 0.2161], ["S", "4c", 0.0995, 0.25, 0.6591], ["S", "4c", 0.3939, 0.25, 0.1432], ["S", "8d", 0.1255, 0.5672, 0.2378]], "relaxed_in": "r²SCAN", "starting_structure": "a calculated one from the Materials Project"}, "values": {"host_band_gap_eV": 1.3, "stable_charges": [1, 0, -1], "transition_levels": [{"charges": "+1/0", "above_valence_band_eV": 0.1, "below_conduction_band_eV": 1.2}, {"charges": "0/-1", "above_valence_band_eV": 1.16, "below_conduction_band_eV": 0.14}]}, "ground_state": {"method": "r²SCAN", "program": "our DFT code", "energy_above_hull_meV_per_atom": 0, "magnetic_order": "none"}, "notes_on_the_results": {"notes": ["Charges from +1 to −1 were calculated, in a supercell of 96 atoms whose images lie 11.7 Å apart. There, at one mean-value k-point, away from Γ, VASP relaxed 13 defect structures with PBEsol, and then, with r²SCAN, the best at each charge that the defect held. A relaxation stops, often at its first step in the second functional, once it is predicted to gain under 4 meV more in the first or 8 meV in the second, and that gain is counted. One that runs out of steps may have up to 50 meV left. The size correction (after Kumagai and Oba) uses a static permittivity of 16.3 to 19.6 by axis. Of three sites it is on the one that is lowest at a charge of −1, by 0.42 and 0.74 eV in PBEsol. Its other charges were started only there, and on another site its levels may differ.", "VASP then ran HSE06 on four of the defect's structures and on the perfect cell, with the atoms held. Those are the states that were stable in r²SCAN or might become so, and the hybrid hasn't tested any other charge. The valence-band top is the perfect cell's highest level, moved by r²SCAN's step from its k-point to the true top, and the gap of 1.3 eV is HSE06's by our DFT code.", "As the Fermi level rises through the gap, the defect's charge goes from +1 to 0, then −1. (+1/0) lies 0.10 eV above the valence-band top and 1.20 eV below the conduction-band bottom. (0/−1) lies 1.16 eV above the valence-band top and 0.14 eV below the conduction-band bottom.", "Counting from the valence-band top, the study from r²SCAN's energies, in the same gap, has (+1/0) at 0.13 eV; (0/−1) at 1.04 eV.", "At a charge of −1, it has 1 S at 1.69 Å, where S had 1 S at 2.10 Å, and lies 0.6 Å off the site. At a charge of 0, with one unpaired electron and 86% of the atoms' spin on one N and one S, it has 1 S at 1.63 Å, where S had 1 S at 2.10 Å, and lies 0.7 Å off the site. At a charge of +1, it has 1 S at 1.58 Å, where S had 1 S at 2.10 Å, and lies 0.7 Å off the site.", "At a charge of +1, HSE06 leaves a force of 0.9 eV/Å, net of any in the perfect cell, on an atom, so that state might gain up to some tenths of an eV by relaxing.", "Much of the conduction-band bottom lies on La, whose 4f levels r²SCAN misplaces, so the defect's levels are less sure than usual. Not every starting structure settled in the search for a distortion that traps a hole at a charge of −1, so a lower state at a charge of 0 may have been missed.", "The level (+1/0) lies so near the valence-band top that the charge +1 may not be stable.", "The remaining notes are on the crystal's structure and ground state.", "The crystal's relaxation began in space group Pna2_1 with 24 atoms in the primitive cell, and ended within 0.03 Å of the higher symmetry of space group Pnma.", "At its size, the gap in r²SCAN is typically 20 to 40% too narrow, by our tests, and can be under half the real one."], "on_the_method": {"known_error": "Only two deep acceptors' levels were checked, which were 0.06 and 0.13 eV deeper than measured."}}, "run_times": {"this_property": ["Our DFT code, r²SCAN single point (24 atoms, 16 k-points): 20 s on 4 vCPUs (AMD EPYC).", "Our DFT code, HSE06 single point with band energies (24 atoms, 30 k-points, bands at 1 k-point): 3.4 min on 32 vCPUs (AMD EPYC).", "Our DFT code, r²SCAN single point with band energies (24 atoms, 32 k-points, bands at 4 k-points): 36 s on 4 vCPUs (AMD EPYC).", "Our DFT code, r²SCAN DFPT Γ-point phonons, permittivity and Born charges with their ground state (24 atoms, 40 k-points, further k-points of its own for the field's response): 2.6 min on 16 vCPUs (AMD EPYC).", "pydefect, finite-size charge corrections, 29 runs: 1 to 4 s each on 4 vCPUs (AMD EPYC), summing to 73 s.", "Its runs, timed or not, include those on the perfect crystal, and the semilocal search for the defect's structures."]}}